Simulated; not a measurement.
{"series": "Wet etching of GaCl₂(H₂O)–OGa(OH)₂(H₂O), with 3 further water molecules", "what_changes": "the etchant", "about": "These values are gathered from the members' own records, and the series may have further members that aren't given here. A pair of members is compared in the methods that have both. The methods disagree on it if two put it in opposite orders, each by more than any stated margin, and it's otherwise too close to tell if one is within that margin. Signs are counted likewise. A percentage is null where the mean size is within the margin. Agreement between methods doesn't show that they're right.", "quantities": [{"quantity": "the free-energy barrier at 25 °C, in kJ/mol, as the largest rise from the separate reactants, their complex or an intermediate", "methods_and_checks": ["Each cluster is a free molecule, whose name gives the bond that breaks after a dash, or as atoms 1 and 2 of its SMILES, and one step's rate isn't a film's etch rate. The functionals' values are def2-TZVPD single points by PySCF 2.15.1, in SMD water unless another continuum is named, on B3LYP-D4's structures, which a learned potential proposed, and with B3LYP-D4's vibrations. Any CCSD(T) is Psi4 1.11's DLPNO, with MP2's correction to the basis limit and ωB97M-V's solvation. The separate reactants are the cluster alone, and the etchant with its waters, each at 1 mol/L but for water, which is pure. Every method's barrier is along the path whose top is the lowest found by ωB97M-V, though it may start from a minimum beside that path, and every method's highest free energy is on that same path, which needn't be the lowest by the other methods. These calculations missed their check against measurements. ωB97M-V's barriers are 13 kJ/mol (17%) off on average for molecules in water, and order 49 of 53 clearly different pairs rightly, but its differences are about as far off as the measured ones are large. Against films' etch rates it's 27 kJ/mol (30%) off for Si, Ge and their compounds, and 44 (54%) too low for metals' oxides. It orders only 24 of 35 clear pairs of films rightly, and wrongly makes nitride faster than silica in dilute HF, and Ge slower than Si in H₂O₂.", "A metal starts with at most four neighbours here, fewer than it has in many solids, and so may react far more easily than its film. Its levels include its uptake of water, which is taken to be fast, so they aren't like for like with a nonmetal's. It can take up only the case's own few waters, which it shares with any second metal, so it may still have too few.", {"for": ["OH⁻", "H₃O⁺ (hydrolysis)"], "about": "Water's own path also runs in such a bath, so a barrier above water's doesn't mean that this etchant slows the step."}, {"for": ["HF with H₃O⁺", "HCl"], "about": "The etchant's parts start together, and the cost of bringing them together from a dilute bath is left out."}], "members": [{"member": "water", "note": "Hydrolysis. The cluster's form has OH(Ga) and OH(Ga)(Ga) in place of the named form's O(Ga)(Ga) and OH₂(Ga), since none was found that is clearly lower by ωB97M-V.", "ωB97M-V": 28.0, "PBE0-D3(BJ)": 34.8, "r²SCAN-D4": 30.3, "LC-ωPBE-D3(BJ)": 36.2, "ωB97M-V in C-PCM": 24.1}, {"member": "OH⁻", "note": "Hydrolysis. The cluster's form has OH(Ga) and OH(Ga)(Ga) in place of the named form's O(Ga)(Ga) and OH₂(Ga), since none was found that is clearly lower by ωB97M-V.", "ωB97M-V": 27.8, "PBE0-D3(BJ)": 32.2, "r²SCAN-D4": 27.8, "LC-ωPBE-D3(BJ)": 32.1, "ωB97M-V in C-PCM": 23.8}, {"member": "H₃O⁺ (hydrolysis)", "note": "Hydrolysis. The cluster's form has OH(Ga) and OH(Ga)(Ga) in place of the named form's O(Ga)(Ga) and OH₂(Ga), since none was found that is clearly lower by ωB97M-V.", "ωB97M-V": 27.3, "PBE0-D3(BJ)": 27.3, "r²SCAN-D4": 22.5, "LC-ωPBE-D3(BJ)": 26.5, "ωB97M-V in C-PCM": 20.9}, {"member": "HF", "note": "Binding first. The cluster's form has OH(Ga) and OH(Ga)(Ga) in place of the named form's O(Ga)(Ga) and OH₂(Ga), since none was found that is clearly lower by ωB97M-V.", "ωB97M-V": 21.8, "PBE0-D3(BJ)": 36.4, "r²SCAN-D4": 24.9, "LC-ωPBE-D3(BJ)": 32.3, "ωB97M-V in C-PCM": 16.7}, {"member": "F⁻", "note": "Binding first. The cluster's form has OH(Ga) and OH(Ga)(Ga) in place of the named form's O(Ga)(Ga) and OH₂(Ga), since none was found that is clearly lower by ωB97M-V.", "ωB97M-V": 25.4, "PBE0-D3(BJ)": 30.6, "r²SCAN-D4": 24.5, "LC-ωPBE-D3(BJ)": 30.5, "ωB97M-V in C-PCM": 22.9}, {"member": "HF₂⁻", "note": "Binding first. The cluster's form has OH(Ga) and OH(Ga)(Ga) in place of the named form's O(Ga)(Ga) and OH₂(Ga), since none was found that is clearly lower by ωB97M-V. Its record lists a doubt.", "ωB97M-V": 29.5, "PBE0-D3(BJ)": 36.1, "r²SCAN-D4": 27.3, "LC-ωPBE-D3(BJ)": 34.3, "ωB97M-V in C-PCM": 43.7}, {"member": "HF with H₃O⁺", "note": "Binding first. Its zero leaves out the coming together of HF and H₃O⁺ from a dilute bath, whose free energy is +21 kJ/mol by ωB97M-V at 1 mol/L, from three waters round each. The cluster's form has OH(Ga) and OH(Ga)(Ga) in place of the named form's O(Ga)(Ga) and OH₂(Ga), since none was found that is clearly lower by ωB97M-V. Its record lists a doubt.", "ωB97M-V": 23.5, "PBE0-D3(BJ)": 27.3, "r²SCAN-D4": 23.2, "LC-ωPBE-D3(BJ)": 25.9, "ωB97M-V in C-PCM": 25.6}, {"member": "H₃PO₄", "note": "Binding first. The cluster's form has OH(Ga) and OH(Ga)(Ga) in place of the named form's O(Ga)(Ga) and OH₂(Ga), since none was found that is clearly lower by ωB97M-V. Its record lists a doubt.", "ωB97M-V": 34.8, "PBE0-D3(BJ)": 38.2, "r²SCAN-D4": 34.2, "LC-ωPBE-D3(BJ)": 37.9, "ωB97M-V in C-PCM": 30.8}, {"member": "HCl", "note": "Binding first. Its zero leaves out the coming together of Cl⁻ and H₃O⁺ from a dilute bath, whose free energy is +22 kJ/mol by ωB97M-V at 1 mol/L, from three waters round each. The cluster's form has OH(Ga) and OH(Ga)(Ga) in place of the named form's O(Ga)(Ga) and OH₂(Ga), since none was found that is clearly lower by ωB97M-V.", "ωB97M-V": 33.8, "PBE0-D3(BJ)": 42.2, "r²SCAN-D4": 35.1, "LC-ωPBE-D3(BJ)": 38.8, "ωB97M-V in C-PCM": 35.6}, {"member": "H₂O₂, keeping its O–O bond", "note": "Binding first. The cluster's form has OH(Ga) and OH(Ga)(Ga) in place of the named form's O(Ga)(Ga) and OH₂(Ga), since none was found that is clearly lower by ωB97M-V.", "ωB97M-V": 30.9, "PBE0-D3(BJ)": 47.7, "r²SCAN-D4": 33.1, "LC-ωPBE-D3(BJ)": 43.1, "ωB97M-V in C-PCM": 27.9}], "agreement": {"margin": 4.0, "all methods": {"on_each_member's_sign": {"agree": 10, "disagree": 0}, "on_each_pair's_order": {"agree": 12, "disagree": 8, "too_close_to_tell": 25}}, "PBE0-D3(BJ) against ωB97M-V": {"on_each_member's_sign": {"agree": 10, "disagree": 0}, "on_each_pair's_order": {"agree": 18, "disagree": 2, "too_close_to_tell": 25}, "mean_difference": 7.0, "mean_absolute_difference_as_percent_of_the_mean_size": 24.8, "mean_absolute_difference_in_changes_between_members_as_percent_of_their_mean_size": 116.9}, "r²SCAN-D4 against ωB97M-V": {"on_each_member's_sign": {"agree": 10, "disagree": 0}, "on_each_pair's_order": {"agree": 20, "disagree": 0, "too_close_to_tell": 25}, "mean_difference": 0.01, "mean_absolute_difference_as_percent_of_the_mean_size": 6.3, "mean_absolute_difference_in_changes_between_members_as_percent_of_their_mean_size": 55.6}, "LC-ωPBE-D3(BJ) against ωB97M-V": {"on_each_member's_sign": {"agree": 10, "disagree": 0}, "on_each_pair's_order": {"agree": 17, "disagree": 1, "too_close_to_tell": 27}, "mean_difference": 5.48, "mean_absolute_difference_as_percent_of_the_mean_size": 19.9, "mean_absolute_difference_in_changes_between_members_as_percent_of_their_mean_size": 90.3}, "ωB97M-V in C-PCM against ωB97M-V": {"on_each_member's_sign": {"agree": 10, "disagree": 0}, "on_each_pair's_order": {"agree": 20, "disagree": 2, "too_close_to_tell": 23}, "mean_difference": -1.08, "mean_absolute_difference_as_percent_of_the_mean_size": 16.6, "mean_absolute_difference_in_changes_between_members_as_percent_of_their_mean_size": 120.9}}}, {"quantity": "the path's highest free energy above the separate reactants at 25 °C, in kJ/mol", "methods_and_checks": ["Each cluster is a free molecule, whose name gives the bond that breaks after a dash, or as atoms 1 and 2 of its SMILES, and one step's rate isn't a film's etch rate. The functionals' values are def2-TZVPD single points by PySCF 2.15.1, in SMD water unless another continuum is named, on B3LYP-D4's structures, which a learned potential proposed, and with B3LYP-D4's vibrations. Any CCSD(T) is Psi4 1.11's DLPNO, with MP2's correction to the basis limit and ωB97M-V's solvation. The separate reactants are the cluster alone, and the etchant with its waters, each at 1 mol/L but for water, which is pure. Every method's barrier is along the path whose top is the lowest found by ωB97M-V, though it may start from a minimum beside that path, and every method's highest free energy is on that same path, which needn't be the lowest by the other methods. These calculations missed their check against measurements. ωB97M-V's barriers are 13 kJ/mol (17%) off on average for molecules in water, and order 49 of 53 clearly different pairs rightly, but its differences are about as far off as the measured ones are large. Against films' etch rates it's 27 kJ/mol (30%) off for Si, Ge and their compounds, and 44 (54%) too low for metals' oxides. It orders only 24 of 35 clear pairs of films rightly, and wrongly makes nitride faster than silica in dilute HF, and Ge slower than Si in H₂O₂.", "A metal starts with at most four neighbours here, fewer than it has in many solids, and so may react far more easily than its film. Its levels include its uptake of water, which is taken to be fast, so they aren't like for like with a nonmetal's. It can take up only the case's own few waters, which it shares with any second metal, so it may still have too few.", {"for": ["OH⁻", "H₃O⁺ (hydrolysis)"], "about": "Water's own path also runs in such a bath, so a barrier above water's doesn't mean that this etchant slows the step."}, {"for": ["HF with H₃O⁺", "HCl"], "about": "The etchant's parts start together, and the cost of bringing them together from a dilute bath is left out."}], "members": [{"member": "water", "ωB97M-V": 24.6, "PBE0-D3(BJ)": 21.3, "r²SCAN-D4": 13.4, "LC-ωPBE-D3(BJ)": 29.0, "ωB97M-V in C-PCM": 10.3}, {"member": "OH⁻", "ωB97M-V": -37.4, "PBE0-D3(BJ)": -32.2, "r²SCAN-D4": -41.5, "LC-ωPBE-D3(BJ)": -26.3, "ωB97M-V in C-PCM": -64.4}, {"member": "H₃O⁺ (hydrolysis)", "ωB97M-V": 7.5, "PBE0-D3(BJ)": 21.4, "r²SCAN-D4": 2.0, "LC-ωPBE-D3(BJ)": 20.1, "ωB97M-V in C-PCM": -3.6}, {"member": "HF", "ωB97M-V": 5.6, "PBE0-D3(BJ)": 25.7, "r²SCAN-D4": 0.4, "LC-ωPBE-D3(BJ)": 20.0, "ωB97M-V in C-PCM": 1.9}, {"member": "F⁻", "ωB97M-V": 15.4, "PBE0-D3(BJ)": 15.3, "r²SCAN-D4": 2.6, "LC-ωPBE-D3(BJ)": 22.7, "ωB97M-V in C-PCM": -5.7}, {"member": "HF₂⁻", "ωB97M-V": 18.3, "PBE0-D3(BJ)": 31.4, "r²SCAN-D4": 2.4, "LC-ωPBE-D3(BJ)": 34.3, "ωB97M-V in C-PCM": -2.5}, {"member": "HF with H₃O⁺", "ωB97M-V": -32.8, "PBE0-D3(BJ)": -10.6, "r²SCAN-D4": -29.7, "LC-ωPBE-D3(BJ)": -14.9, "ωB97M-V in C-PCM": -36.3}, {"member": "H₃PO₄", "ωB97M-V": 4.8, "PBE0-D3(BJ)": 9.3, "r²SCAN-D4": -5.2, "LC-ωPBE-D3(BJ)": 9.5, "ωB97M-V in C-PCM": -6.0}, {"member": "HCl", "ωB97M-V": -5.9, "PBE0-D3(BJ)": 4.3, "r²SCAN-D4": -2.3, "LC-ωPBE-D3(BJ)": 4.0, "ωB97M-V in C-PCM": -14.9}, {"member": "H₂O₂, keeping its O–O bond", "ωB97M-V": 28.5, "PBE0-D3(BJ)": 36.5, "r²SCAN-D4": 16.6, "LC-ωPBE-D3(BJ)": 40.7, "ωB97M-V in C-PCM": 18.0}], "agreement": {"margin": 4.0, "all methods": {"on_each_member's_sign": {"agree": 4, "disagree": 3, "too_close_to_tell": 3}, "on_each_pair's_order": {"agree": 29, "disagree": 5, "too_close_to_tell": 11}}, "PBE0-D3(BJ) against ωB97M-V": {"on_each_member's_sign": {"agree": 9, "disagree": 1}, "on_each_pair's_order": {"agree": 35, "disagree": 4, "too_close_to_tell": 6}, "mean_difference": 9.38, "mean_absolute_difference_as_percent_of_the_mean_size": 55.6, "mean_absolute_difference_in_changes_between_members_as_percent_of_their_mean_size": 38.6}, "r²SCAN-D4 against ωB97M-V": {"on_each_member's_sign": {"agree": 4, "disagree": 1, "too_close_to_tell": 5}, "on_each_pair's_order": {"agree": 34, "disagree": 0, "too_close_to_tell": 11}, "mean_difference": -6.99, "mean_absolute_difference_as_percent_of_the_mean_size": 46.1, "mean_absolute_difference_in_changes_between_members_as_percent_of_their_mean_size": 30.3}, "LC-ωPBE-D3(BJ) against ωB97M-V": {"on_each_member's_sign": {"agree": 9, "disagree": 0, "too_close_to_tell": 1}, "on_each_pair's_order": {"agree": 37, "disagree": 1, "too_close_to_tell": 7}, "mean_difference": 11.1, "mean_absolute_difference_as_percent_of_the_mean_size": 61.1, "mean_absolute_difference_in_changes_between_members_as_percent_of_their_mean_size": 21.3}, "ωB97M-V in C-PCM against ωB97M-V": {"on_each_member's_sign": {"agree": 5, "disagree": 2, "too_close_to_tell": 3}, "on_each_pair's_order": {"agree": 34, "disagree": 2, "too_close_to_tell": 9}, "mean_difference": -13.2, "mean_absolute_difference_as_percent_of_the_mean_size": 72.9, "mean_absolute_difference_in_changes_between_members_as_percent_of_their_mean_size": 35.1}}}, {"quantity": "the free energy of the whole reaction with the neutral reagent, between separate molecules with no explicit water at 25 °C, in kJ/mol", "methods_and_checks": ["Each cluster is a free molecule, whose name gives the bond that breaks after a dash, or as atoms 1 and 2 of its SMILES, and one step's rate isn't a film's etch rate. The functionals' values are def2-TZVPD single points by PySCF 2.15.1, in SMD water unless another continuum is named, on B3LYP-D4's structures, which a learned potential proposed, and with B3LYP-D4's vibrations. Any CCSD(T) is Psi4 1.11's DLPNO, with MP2's correction to the basis limit and ωB97M-V's solvation. The separate reactants are the cluster alone, and the etchant with its waters, each at 1 mol/L but for water, which is pure.", "Against eight measured equilibria, ωB97M-V's net reactions are 28 kJ/mol (109%) too favourable for the four in which HF replaces a borate's OH, and 6 (47%) off on average for the rest.", {"for": ["HF"], "about": "Against the NBS tables (Wagman et al., J. Phys. Chem. Ref. Data 11, Suppl. 2, 1982), ωB97M-V in SMD hydrates a lone HF 14 kJ/mol (43%) too weakly, and a water 4 kJ/mol (16%) too strongly, which by itself makes the side with HF too high."}], "members": [{"member": "water", "note": "The form of [OH][Ga]([OH])(<-[OH2])[O][Ga](<-[OH2])([Cl])[Cl] that is used has OH(Ga) and OH(Ga)(Ga) in place of the named form's O(Ga)(Ga) and OH₂(Ga), since none was found that is clearly lower by ωB97M-V.", "ωB97M-V": 38.1, "PBE0-D3(BJ)": 44.1, "r²SCAN-D4": 43.2, "LC-ωPBE-D3(BJ)": 42.6, "CCSD(T)": 35.6, "ωB97M-V in C-PCM": 46.1}, {"member": "HF", "note": "The form of [OH][Ga]([OH])(<-[OH2])[O][Ga](<-[OH2])([Cl])[Cl] that is used has OH(Ga) and OH(Ga)(Ga) in place of the named form's O(Ga)(Ga) and OH₂(Ga), since none was found that is clearly lower by ωB97M-V.", "ωB97M-V": 4.3, "PBE0-D3(BJ)": 11.5, "r²SCAN-D4": 7.7, "LC-ωPBE-D3(BJ)": 8.0, "CCSD(T)": 5.3, "ωB97M-V in C-PCM": 15.6}, {"member": "H₃PO₄", "note": "The form of [OH][Ga]([OH])(<-[OH2])[O][Ga](<-[OH2])([Cl])[Cl] that is used has OH(Ga) and OH(Ga)(Ga) in place of the named form's O(Ga)(Ga) and OH₂(Ga), since none was found that is clearly lower by ωB97M-V.", "ωB97M-V": 9.3, "PBE0-D3(BJ)": 11.9, "r²SCAN-D4": 13.2, "LC-ωPBE-D3(BJ)": 10.3, "CCSD(T)": 7.8, "ωB97M-V in C-PCM": 13.0}, {"member": "HCl", "note": "The form of [OH][Ga]([OH])(<-[OH2])[O][Ga](<-[OH2])([Cl])[Cl] that is used has OH(Ga) and OH(Ga)(Ga) in place of the named form's O(Ga)(Ga) and OH₂(Ga), since none was found that is clearly lower by ωB97M-V.", "ωB97M-V": -19.4, "PBE0-D3(BJ)": -17.5, "r²SCAN-D4": -13.1, "LC-ωPBE-D3(BJ)": -14.3, "CCSD(T)": -20.5, "ωB97M-V in C-PCM": -7.6}, {"member": "H₂O₂, keeping its O–O bond", "note": "The form of [OH][Ga]([OH])(<-[OH2])[O][Ga](<-[OH2])([Cl])[Cl] that is used has OH(Ga) and OH(Ga)(Ga) in place of the named form's O(Ga)(Ga) and OH₂(Ga), since none was found that is clearly lower by ωB97M-V.", "ωB97M-V": 52.2, "PBE0-D3(BJ)": 59.1, "r²SCAN-D4": 54.6, "LC-ωPBE-D3(BJ)": 58.4, "CCSD(T)": 48.3, "ωB97M-V in C-PCM": 60.8}], "agreement": {"margin": 4.0, "all methods": {"on_each_member's_sign": {"agree": 5, "disagree": 0}, "on_each_pair's_order": {"agree": 9, "disagree": 0, "too_close_to_tell": 1}}, "PBE0-D3(BJ) against ωB97M-V": {"on_each_member's_sign": {"agree": 5, "disagree": 0}, "on_each_pair's_order": {"agree": 9, "disagree": 0, "too_close_to_tell": 1}, "mean_difference": 4.92, "mean_absolute_difference_as_percent_of_the_mean_size": 20.0, "mean_absolute_difference_in_changes_between_members_as_percent_of_their_mean_size": 8.4}, "r²SCAN-D4 against ωB97M-V": {"on_each_member's_sign": {"agree": 5, "disagree": 0}, "on_each_pair's_order": {"agree": 10, "disagree": 0}, "mean_difference": 4.22, "mean_absolute_difference_as_percent_of_the_mean_size": 17.1, "mean_absolute_difference_in_changes_between_members_as_percent_of_their_mean_size": 5.4}, "LC-ωPBE-D3(BJ) against ωB97M-V": {"on_each_member's_sign": {"agree": 5, "disagree": 0}, "on_each_pair's_order": {"agree": 9, "disagree": 0, "too_close_to_tell": 1}, "mean_difference": 4.1, "mean_absolute_difference_as_percent_of_the_mean_size": 16.6, "mean_absolute_difference_in_changes_between_members_as_percent_of_their_mean_size": 6.7}, "CCSD(T) against ωB97M-V": {"on_each_member's_sign": {"agree": 5, "disagree": 0}, "on_each_pair's_order": {"agree": 9, "disagree": 0, "too_close_to_tell": 1}, "mean_difference": -1.6, "mean_absolute_difference_as_percent_of_the_mean_size": 8.1, "mean_absolute_difference_in_changes_between_members_as_percent_of_their_mean_size": 6.3}, "ωB97M-V in C-PCM against ωB97M-V": {"on_each_member's_sign": {"agree": 5, "disagree": 0}, "on_each_pair's_order": {"agree": 9, "disagree": 0, "too_close_to_tell": 1}, "mean_difference": 8.68, "mean_absolute_difference_as_percent_of_the_mean_size": 35.2, "mean_absolute_difference_in_changes_between_members_as_percent_of_their_mean_size": 11.0}}}]}